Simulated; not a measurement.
{"formula": "Hf", "space_group": "Cmcm", "property": "electric field gradients and quadrupole couplings", "method": {"name": "r²SCAN", "program": "dft", "known_error": "In our tests on 74 crystals, 83 quadrupole couplings of various elements lay typically 10% from the measured ones, and within 25% four times in five, though small ones can be far off."}, "notes": ["The gradients are for atoms at rest. Vzz is the tensor's principal value of largest size. A coupling is the size of eQVzz/h, for the isotope's tabulated quadrupole moment Q (Stone, IAEA, INDC(NDS)-0833, 2021). A site's number counts its element's sites in the structure's order.", "Spin–orbit coupling is left out, which can move the gradients at and beside Hf. In our tests it moved some heavy elements' by next to nothing, and Bi's in Bi₂Se₃ by over half."], "values": {"sites": {"Hf1": {"Vzz_1e21_V_per_m2": -2.22, "asymmetry": 0.71, "Vzz_axis": "along a (towards a neighbouring Hf)", "isotope": "177Hf", "quadrupole_coupling_size_MHz": 181, "highest_NQR_line_MHz": 36.6}, "Hf2": {"Vzz_1e21_V_per_m2": 14.2, "asymmetry": 0.35, "Vzz_axis": "along b (towards a neighbouring Hf)", "isotope": "177Hf", "quadrupole_coupling_size_MHz": 1157, "highest_NQR_line_MHz": 245}}}, "structure": {"cell": {"a": 3.101, "b": 11.645, "c": 4.916}, "sites": [["Hf", "4c", 0, 0.0649, 0.25], ["Hf", "4c", 0, 0.3207, 0.25]], "relaxed_in": "r²SCAN", "starting_structure": "a calculated one from the Alexandria database"}, "ground_state": {"method": "r²SCAN", "program": "dft", "energy_above_hull_meV_per_atom": 47, "magnetic_order": "none"}, "notes_on_the_results": {"notes": ["The remaining notes are on the crystal's structure and ground state.", "Another structure of this formula, a measured one (COD 1539076) in space group P6_3/mmc, lies 47 meV per atom below the crystal."]}, "run_times": {"this_property": ["r²SCAN single point with electric field gradients, 2 runs (4 atoms): 18 s (4,374 k-points) and 50 s (12,160 k-points) on 16 vCPUs (AMD EPYC)."]}}